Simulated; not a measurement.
{"step": "H2* → 2 H*", "face": "CoSi₂(111)", "about": "Part of a network of reactions for the thermal atomic layer deposition of CoSi2 on itself. The slab was cut from the crystal at rev-vdW-DF2's lattice (a = 5.349 Å), and is 10.7 Å thick, with its lowest 50% of atoms held and Si outermost. In rev-vdW-DF2 it had the lowest surface energy of 18 endings of 9 low-index faces that aren't polar, each in its smallest cell, at chemical potentials midway between those of the film's equilibria with its two neighbouring solids. In rev-vdW-DF2's tests of this slab with Cl, CO and an adatom, a finer k-mesh than the energies' moved an energy of adsorption by up to 0.02 eV (1.6%), a wider cell (where the site was the same) by 0.01 eV (1.2%), and more held layers by 0.09 eV (7.5%), where the percentages are of those energies' mean size.", "method": "Plane-wave PAW DFT in our DFT code. rev-vdW-DF2 made the structures and vibrations, from starts that learned potentials proposed, and r²SCAN+rVV10, optB88-vdW and RPBE are single points on those structures. optB88-vdW is close kin to rev-vdW-DF2, so their agreement shows little, and RPBE has no dispersion, so it binds large fragments too weakly. A star marks what is adsorbed. Each fragment is alone in its cell on a clean face, where a film that grows is crowded and rough. Energies are electronic, with no zero-point energy unless they say so. The slab is Co36Si72, with its lowest 54 atoms held, in a cell of 1.12 nm² by 27.5 Å, with a dipole correction. Its k-mesh is 2×2 shifted for structures and 3×3 shifted for energies, which are extrapolated from a Gaussian smearing of 0.2 eV. Each energy had a search for lower electronic states. rev-vdW-DF2's also tested for a magnet, and the other methods have spin only where it found one. Wavenumbers are with the slab held still, so by the reduced mass the stretch of a bond to one of its atoms is too low, by up to about half where that atom is much the lighter. Reactants and products are each at their lowest found, and apart, from runs that aren't among those timed here. For a metal complex that any cycle doses, a whole silane, H2, O2, O3 and N2O, that is only among the forms in which it lands from the gas. Free molecules and solids were relaxed in rev-vdW-DF2 too, in cells and meshes of their own, and each method has one cutoff for them and the slab. Atoms count as bonded within 1.22 times the sum of their covalent radii plus 0.1 Å, and hollows of different stacking aren't told apart.", "search": "The learned potential PET-MAD began 18 scans and 40 guesses with the bonds half made, and refined the lowest, which it also tried at 24 other places. Another learned potential climbed from 32 copies of the lowest tops. DFT tried 3 of the lowest paths, and a lower one may exist. Moves between sites and conformers are taken to be faster than the step. One calculator jumped between all these structures, which is the likely cause of any warning on its trajectory's energy.", "known_errors": ["Against 15 barriers of small molecules on Ru, Rh, Ir and NiAl, derived from measurements (three are those of functionals that match molecular beams, one of them RPBE), the mean absolute error was 0.41 eV (46% of the mean size) in rev-vdW-DF2, 0.50 (55%) in r²SCAN+rVV10, 0.35 (39%) in optB88-vdW and 0.16 (18%) in RPBE. On average rev-vdW-DF2 put the 7 from the gas 0.56 eV (77%) too low, the 5 splittings on the surface 0.29 eV (31%) too low and the 3 recombinations 0.28 eV (22%) too high. In rev-vdW-DF2, 29 differences between them of over 0.2 eV (0.87 on average) were 58% off, and 86% had the right sign. So rev-vdW-DF2 missed our pass mark (0.2 eV and 25%, with differences under 50% off and 85% right in sign). RPBE met it. Trends between faces are barely tested. No measured case had a halogen, a precursor or a large ligand, or was on Mo or a silicide.", "A random 162 steps were searched again on PET-MAD alone, about three times as hard and from another seed. In rev-vdW-DF2 its top was over 0.1 eV lower (about 14% of a typical barrier) in 24, and that much higher in 11. Only 10 of the lower ones were converged saddles that lead to the products, and those were at most 0.5 eV lower.", "As a test of the program alone, VASP made r²SCAN+rVV10 single points on the same structures for 1099 steps of smaller fragments without spin. Its barriers differed from our DFT code's by a mean 0.004 eV (0.6% of their mean size), and by at most 0.03."], "outcome": "The top is a saddle that was converged on DFT's forces, with a negative curvature along its mode. DFT relaxations from its two sides gave the structures before and after it. Those could stop at 0.05 eV/Å, so either may be a shelf and no true minimum. The saddle's mode hardly changes the reacting H–H distance, so it's mainly another motion, such as a turn, a slide or an approach to the slab.", "top_above_the_reactants_eV": {"rev-vdW-DF2": 0.56, "r²SCAN+rVV10": 0.4, "optB88-vdW": 0.62, "RPBE": 0.66, "range": "0.26 eV, 46% of their mean size (0.22 eV without RPBE)"}, "top_above_the_free_molecule_eV": {"rev-vdW-DF2": 0.51, "r²SCAN+rVV10": 0.36, "optB88-vdW": 0.55, "RPBE": 0.67, "range": "0.31 eV, 59% of their mean size (0.19 eV without RPBE)", "signs": "agree"}, "reaction_energy_eV": {"rev-vdW-DF2": -0.66, "r²SCAN+rVV10": -0.96, "optB88-vdW": -0.55, "RPBE": -0.55, "range": "0.41 eV, 60% of their mean size (0.41 eV without RPBE)", "signs": "agree"}, "rates": {"about": "By transition-state theory, at kT/h over the highest in free energy of the top and the two sides, with no tunnelling, diffusion or count of equivalent paths. Where two fragments meet, a constant is per site, and is to be multiplied by both coverages. The adsorbate's atoms vibrate harmonically on a rigid slab, with imaginary modes and those under 50 cm⁻¹ raised to that, which understates the entropy of what is loosely bound.", "°C": [200, 300, 400], "forward": {"rev-vdW-DF2_zero_point_change_to_the_top_eV": 0.01, "rev-vdW-DF2_prefactor_over_the_top_at_300_°C_per_s": "1.0e+11", "log10_rate_constant_per_s": {"rev-vdW-DF2": [5.0, 6.0, 6.7], "r²SCAN+rVV10": [6.6, 7.4, 7.9], "optB88-vdW": [4.4, 5.5, 6.3], "RPBE": [4.0, 5.1, 6.0], "range": [2.6, 2.3, 1.9], "range_without_RPBE": [2.2, 1.9, 1.6]}}, "backward": {"rev-vdW-DF2_zero_point_change_to_the_top_eV": -0.05, "rev-vdW-DF2_prefactor_over_the_top_at_300_°C_per_s": "1.5e+14", "log10_rate_constant_per_s": {"rev-vdW-DF2": [1.5, 3.9, 5.5], "r²SCAN+rVV10": [-0.1, 2.6, 4.4], "optB88-vdW": [2.0, 4.3, 5.9], "RPBE": [1.6, 3.9, 5.6], "range": [2.1, 1.7, 1.5], "range_without_RPBE": [2.1, 1.7, 1.5]}}, "from_the_gas": {"about": "Of an ideal gas that is trapped at every collision, and then either leaves or takes this step, on 15 sites a nm².", "collisions_per_site_and_s_at_10_Pa": [57000.0, 52000.0, 48000.0], "log10_chance_per_collision": {"rev-vdW-DF2": [-6.3, -5.2, -4.4], "r²SCAN+rVV10": [-4.7, -3.9, -3.3], "optB88-vdW": [-6.7, -5.6, -4.7], "RPBE": [-8.0, -6.6, -5.6], "range": [3.3, 2.7, 2.3], "range_without_RPBE": [2.0, 1.7, 1.4]}}}, "in_rev-vdW-DF2": {"apart": {"H2*": "no bond to the slab", "H*": "H to 1 Co and 1 Si"}, "along_the_path": {"before": {"eV_against_the_top_on_the_structures_mesh": -0.57, "parting_H1–H2_Å": 0.75, "bonded": "no bond to the slab"}, "top": {"eV_against_the_top_on_the_structures_mesh": 0.0, "parting_H1–H2_Å": 0.77, "bonded": "no bond to the slab"}, "after": {"eV_against_the_top_on_the_structures_mesh": -0.83, "parting_H1–H2_Å": 1.84, "bonded": "H to 1 Co and 1 Si (×2)"}}, "at_the_top": {"bonds_to_the_slab_Å": "none, and the nearest contact is 2.18 Å", "own_bonds_Å": {"H1–H2": 0.77}, "bader_charge_e": -0.01, "bader_charges_e": {"H1": 0.0, "H2": -0.01}, "work_function_eV": {"clean": 5.15, "with_it": 4.92}, "largest_move_of_a_slab_atom_Å": 0.17, "wavenumbers_cm-1": "518i 69 297 318 382 3864", "structure_Å": "H1 0.00 0.00 1.78; H2 0.73 -0.23 1.64"}}, "run_times": ["a search for a fragment's poses with the learned potential PET-MAD (110 atoms): 230 s on 16 vCPUs (AMD EPYC).", "a search for a step's saddles with the learned potential PET-MAD (110 atoms): 1,948 s on 16 vCPUs (AMD EPYC).", "rev-vdW-DF2 search for a saddle and its ends in our DFT code, with the learned potential PET-MAD choosing the steps, 2 runs (110 atoms): 708 to 3,759 s each on 16 vCPUs (AMD EPYC).", "rev-vdW-DF2 relaxation of a slab in our DFT code (108 atoms): 32 s on 16 vCPUs (AMD EPYC).", "rev-vdW-DF2 single point on a slab in our DFT code, with a search for lower electronic states, 3 runs (108 to 110 atoms): 19 to 354 s each on 16 vCPUs (AMD EPYC).", "r²SCAN+rVV10 single point on a slab in our DFT code, with a search for lower electronic states, 2 runs (108 to 110 atoms): 115 to 198 s each on 16 vCPUs (AMD EPYC).", "optB88-vdW single point on a slab in our DFT code, with a search for lower electronic states, 2 runs (108 to 110 atoms): 45 to 66 s each on 16 vCPUs (AMD EPYC).", "RPBE single point on a slab in our DFT code, with a search for lower electronic states, 2 runs (108 to 110 atoms): 34 to 57 s each on 16 vCPUs (AMD EPYC).", "searches for saddles and their ends with a learned potential, and not DFT (110 atoms): 9 s on one shared H100.", "rev-vdW-DF2 force constants of an adsorbate by finite differences in our DFT code (110 atoms): 277 s on 16 vCPUs (AMD EPYC)."]}